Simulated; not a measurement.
{"formula": "Ag2GaAlO4", "space_group": "P-3m1", "property": "point defect", "of": {"defect": "F on O's site", "site": ["O", "2d", "1/3", "2/3", 0.0827]}, "method": {"name": "HSE06 supercell at one k-point, with the atoms held where r²SCAN left them after a search in PBEsol, and corrected for its size", "program": "VASP 6.6.1, with our DFT code for the band gap and the permittivities, and pydefect 0.10.1 for the correction", "known_error": "Twenty donors' levels were 0.13 eV from measured ones on average, but the eight deeper than 0.1 eV were 0.3 off and the worst 1.2."}, "notes": ["Charges from +1 to −1 were calculated, in a supercell of 96 atoms whose images lie 10.2 Å apart. There, at one mean-value k-point, away from Γ, VASP relaxed eleven defect structures with PBEsol, and then, with r²SCAN, the best at each charge that the defect held. A relaxation stops, often at its first step in the second functional, once it is predicted to gain under 4 meV more in the first or 8 meV in the second, and that gain is counted. One that runs out of steps may have up to 50 meV left. The size correction (after Kumagai and Oba) uses a static permittivity of 8.2 to 11.4 by axis. Of two sites it is on the one that is lowest at a charge of +1, by 0.12 eV in PBEsol. Its other charges were started only there, and on another site its levels may differ.", "Only the nearest neighbours are listed, so longer bonds may be left out.", "The remaining notes are on the crystal's structure and ground state.", "r²SCAN puts Cu's and Ag's filled d levels too high, so such a compound's gap is typically 0.8 to 1.5 eV too narrow, and can close."], "caution": "Some of these results are doubtful; see the notes after them.", "values": {"host_band_gap_eV": 2.42, "stable_charges": [1, 0], "transition_levels": [{"charges": "+1/0", "above_valence_band_eV": 2.37, "below_conduction_band_eV": 0.06, "kind": "shallow donor"}]}, "structure": {"cell": {"a": 2.931, "c": 12.349}, "sites": [["Ag", "2d", "1/3", "2/3", 0.253], ["Ga", "1a", 0, 0, 0], ["Al", "1b", 0, 0, 0.5], ["O", "2d", "1/3", "2/3", 0.0827], ["O", "2d", "1/3", "2/3", 0.4238]], "relaxed_in": "r²SCAN", "starting_structure": "a calculated one from the Open Quantum Materials Database"}, "ground_state": {"method": "r²SCAN", "program": "our DFT code", "energy_above_hull_meV_per_atom": 8, "magnetic_order": "none"}, "notes_on_the_results": {"notes": ["VASP then ran HSE06 on two of the defect's structures and on the perfect cell, with the atoms held. Those are the states that were stable in r²SCAN or might become so, and the hybrid hasn't tested any other charge. The valence-band top is the perfect cell's highest level, moved by r²SCAN's step from its k-point to the true top, and the gap of 2.4 eV is HSE06's by our DFT code.", "As the Fermi level rises through the gap, the defect's charge goes from +1 to 0. (+1/0) is shallow: no deeper state of its electron was found, and a hydrogen-like model with a calculated band mass of 0.42 free-electron masses binds it by roughly 0.055 eV. No negative state was found to be stable in the gap.", "Counting from the valence-band top, the study from r²SCAN's energies, in the same gap, has (+1/0) shallow, about 0.055 eV from the conduction-band bottom by a hydrogen-like model.", "At a charge of +1, it has 3 Ga at 2.12 Å and 1 Ag at 2.17 Å, where O had 3 Ga at 1.98 Å and 1 Ag at 2.10 Å.", "At a charge of −1 the extra electrons spread widely from each of the search's usual starting structures that settled in PBEsol, whose conduction band lies too low. So four distorted starting structures were relaxed again at a k-point where that band lies 0.68 eV higher. None gave a settled structure with those electrons localised in the gap. A DX centre isn't ruled out.", "A shallow level's depth isn't the hybrid's own, since the model takes its mass and permittivity from the study in r²SCAN. HSE06 often makes so wide a gap too narrow, by a few tenths of an eV or, in the widest, by over 2 eV, so levels may lie further from one edge or both than is given, and one just inside the true gap may be missed."]}, "run_times": {"this_property": ["Our DFT code, r²SCAN single point (8 atoms, 128 k-points): 5 s on 4 vCPUs (AMD EPYC).", "Our DFT code, HSE06 single point with band energies (8 atoms, 225 k-points, bands at 3 k-points): 62 s on 16 vCPUs (AMD EPYC).", "Our DFT code, r²SCAN single point with band energies (8 atoms, 225 k-points, bands at 4 k-points): 7 s on 4 vCPUs (AMD EPYC).", "Our DFT code, r²SCAN DFPT Γ-point phonons, permittivity and Born charges with their ground state (8 atoms, 225 k-points, further k-points of its own for the field's response): 18 s on 16 vCPUs (AMD EPYC).", "pydefect, finite-size charge corrections, 11 runs: 2 to 3 s each on 4 vCPUs, summing to 30 s.", "Its runs, timed or not, include those on the perfect crystal, and the semilocal search for the defect's structures."]}}